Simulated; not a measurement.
{"formula": "CoSb3", "space_group": "Im-3", "property": "an insulator's quasiparticle gap, as photoemission measures it", "method": {"name": "G₀W₀, starting from the crystal as relaxed in r²SCAN", "program": "dft", "settings": {"start": "HSE06"}, "as_run": ["G₀W₀ from HSE06, by the DFT code, on the structure that r²SCAN relaxed in the DFT code, with the screening's full dependence on frequency and without spin–orbit coupling or phonons."], "by_quantity": ["band gap, least direct gap: G₀W₀ from HSE06"], "in_general": "One step of many-body perturbation theory corrects a starting functional's band edges for screened exchange and correlation. Excitons, phonons and spin–orbit coupling, which usually lower absorption edges, are left out. Started from r²SCAN it averaged 0.1 eV above 24 simple solids' measured gaps, and started from HSE06 0.3, scattering by 0.2. Those tests extrapolated the basis, where this calculation takes the DFT code's correction for it, and their errors needn't hold where compact d or f levels form a band edge. The DFT code calculates the quasiparticle levels. Our own scripts extrapolate them in k-points, apply the DFT code's correction for the incomplete basis, interpolate the corrections onto the crystal's denser bands, and for heavy atoms may estimate spin–orbit coupling from its effect in r²SCAN."}, "notes": ["G₀W₀ from HSE06, by the DFT code, on the structure that r²SCAN relaxed in the DFT code, with the screening's full dependence on frequency and without spin–orbit coupling or phonons."], "caution": "Some of these results are doubtful; see the notes after them.", "values": {"band_gap_by_G₀W₀_from_HSE06_in_eV": 0.74, "least_direct_gap_by_G₀W₀_from_HSE06_in_eV": 0.74, "excess_of_the_least_direct_gap_over_the_band_gap_by_G₀W₀_from_HSE06_in_eV": 0}, "structure": {"cell": {"a": 9.056}, "sites": [["Co", "8c", 0.25, 0.25, 0.25], ["Sb", "24g", 0, 0.1586, 0.334]], "relaxed_in": "r²SCAN", "starting_structure": "a measured one from the Crystallography Open Database"}, "notes_on_the_results": {"notes": ["Band gap by G₀W₀: 0.74 eV, direct, at Γ. Other k-points, in another valley or along a flat band, lie so near an edge in energy that whether the gap is direct is too close to tell. Taken at face value, the conduction band is 0.01 eV higher at H than at Γ.", "In HSE06, G₀W₀'s two edge states lie 0.79 eV apart. With bare exact exchange in place of HSE06's exchange and correlation they would lie 4.7 eV apart, so screening takes back 4.0 eV. The quasiparticles' weights Z are 0.79 at the top and 0.73 at the bottom.", "Convergence: 32 k-points, with the screening and the empty bands cut off at 100 eV, give an unconverged 1.50 eV between the final edge states. Extrapolating the mesh, from 16 and 32 points, changes that by −0.02 eV. The DFT code's own correction for the incomplete basis, taken from two further runs on that finer mesh, one without it and one with it and with the program's own choice of bands and screening cutoff, changes those states' separation by −0.74 eV. The numerical error is about ±0.30 eV, mostly from the basis. That error's share from the basis isn't measured for this crystal, but is taken as 40% of the correction, and at least 0.25 eV.", "The compact d levels of Co converge very slowly with the basis in GW, so where they form a band edge, the gap rests on the DFT code's correction for that basis, and may be off by a few tenths of an eV. But its accuracy isn't established for Co, where the error may be larger. If the gap lies between d levels of Co, it is among the least sure in GW, and two starts can differ by over 0.5 eV. Spin–orbit coupling narrows r²SCAN's gap by 0.03 eV."], "on_the_method": {"caveats": ["The compact d levels of Co converge very slowly with the basis in GW, so where they form a band edge, the gap rests on the DFT code's correction for that basis, and may be off by a few tenths of an eV. But its accuracy isn't established for Co, where the error may be larger.", "The numerical error is about ±0.30 eV, mostly from the basis. That error's share from the basis isn't measured for this crystal, but is taken as 40% of the correction, and at least 0.25 eV."], "uncertainty_of_the_calculation": {"band gap": "0.3 eV"}}}, "run_times": {"this_calculation": ["G₀W₀@HSE06 quasiparticle energies with their ground state (16 atoms, 16 k-points, 967 bands, 100 eV screening cutoff): 17 min on 16 vCPUs (AMD EPYC).", "G₀W₀@HSE06 quasiparticle energies with their ground state (16 atoms, 32 k-points, 967 bands, 100 eV screening cutoff): 11 min on 60 vCPUs (Intel Xeon).", "G₀W₀@HSE06 quasiparticle energies without the basis correction, with their ground state (16 atoms, 32 k-points, 967 bands, 100 eV screening cutoff): 3.0 min on 16 vCPUs (Intel Xeon).", "G₀W₀@HSE06 quasiparticle energies with the basis correction, with their ground state (16 atoms, 32 k-points, 621 bands, 100 eV screening cutoff): 2.6 min on 16 vCPUs (Intel Xeon).", "r²SCAN single point with band energies (16 atoms, 4×4×4 k-mesh, bands at 3 k-points): 11 s on 4 vCPUs (AMD EPYC).", "r²SCAN+SOC single point with band energies (16 atoms, 4×4×4 k-mesh, with a search for the band edges over many further k-points): 4.8 min on 16 vCPUs (AMD EPYC).", "Together these used 18 vCPU-hours."]}}